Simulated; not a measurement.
{"formula": "TaV2", "space_group": "Fd-3m", "property": "the elastic constants, and the bulk, shear and Young's moduli", "method": {"name": "small strains, starting from the crystal as relaxed in revTPSS", "program": "VASP 6.6.1", "run_in": "revTPSS", "as_run": ["VASP strained the relaxed crystal, in revTPSS."], "in_general": "The cell is strained slightly along each independent direction, its atoms are relaxed, and the elastic constants are read from the stresses, in the ground state's own method and magnetic order. The moduli are Hill's means for a dense polycrystal at 0 K. They say how a perfect crystal gives at first, and nothing of when it yields or breaks. Our DFT code, VASP or ABINIT gives the forces and stresses, and our own scripts fit the constants to them. Outside our DFT code they also relax the atoms, and they correct VASP's stress for its cutoff."}, "notes": ["VASP strained the relaxed crystal, in revTPSS."], "values": {"bulk_modulus_in_GPa": 213, "shear_modulus_in_GPa": 39, "Young's_modulus_in_GPa": 111}, "structure": {"origin_choice": 2, "cell": {"a": 7.066}, "sites": [["Ta", "8a", 0.125, 0.125, 0.125], ["V", "16d", 0.5, 0.5, 0.5]], "relaxed_in": "revTPSS", "starting_structure": "a measured one from the Crystallography Open Database"}, "notes_on_the_results": {"notes": ["Elastic constants in GPa (atoms relaxed under strains of about 2%): C₁₁ = 278, C₁₂ = 181, C₄₄ = 34.0.", "A polycrystal, by Hill's mean: bulk modulus 213 GPa, shear modulus 39.2 GPa, Young's modulus 111 GPa, Poisson's ratio 0.41."]}, "run_times": {"this_calculation": ["The learned potential PET-OMat, finite-difference Hessian to precondition DFT's relaxation, 2 runs (6 atoms): 8 s each on 4 vCPUs (Intel Xeon).", "VASP, revTPSS relaxation in a fixed cell for the elastic constants, 2 runs (6 atoms, 14×14×14 k-mesh, 2 steps): 16 to 19 min each on 16 vCPUs (AMD EPYC).", "Together these used 9.4 vCPU-hours."]}}